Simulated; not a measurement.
{"formula": "CuZn", "space_group": "Pm-3m", "property": "the bulk modulus, at the volume where the RPA's energy is least", "method": {"name": "the RPA on the bulk modulus, starting from the crystal as relaxed in r²SCAN", "program": "VASP 6.6.1; our DFT code", "by_quantity": ["bulk modulus: RPA"], "in_general": "Exact exchange plus correlation in the random-phase approximation (RPA), on r²SCAN's orbitals, at five volumes, without vibrations. The ground state's own method gives the curve's shape. Against measurements listed by Goldzak et al. (2022) and Levämäki et al. (2014), it missed on average by 2% for seven simple insulators, 4% for ten nonmagnetic transition metals and 7% for five soft metals. r²SCAN missed by 3, 8 and 6%. VASP gives the exchange and correlation energies, or our DFT code for a soft metal, and in a check the other repeats them. Our own scripts choose the cells, combine and extrapolate the runs, and fit the curve.", "caveats": ["The error is judged from the energies' scatter and their changes with the settings, and from the error of the volume, on which a modulus depends steeply. It leaves out the RPA's own error."]}, "notes": ["VASP calculated the energy by the RPA, with exact exchange, on r²SCAN's orbitals, at 10.18, 11.25, 12.43, 13.74 and 15.19 Å³ per atom.", "The error is judged from the energies' scatter and their changes with the settings, and from the error of the volume, on which a modulus depends steeply. It leaves out the RPA's own error. The calculations went as far as 216 k-points."], "values": {"bulk_modulus_by_the_RPA_in_GPa": 118}, "structure": {"cell": {"a": 2.919}, "sites": [["Cu", "1a", 0, 0, 0], ["Zn", "1b", 0.5, 0.5, 0.5]], "relaxed_in": "r²SCAN", "starting_structure": "a measured one from the Crystallography Open Database"}, "notes_on_the_results": {"notes": ["Bulk modulus by the RPA: 118 ± 15 GPa, at zero pressure and without vibrations. That is at 12.77 Å³ per atom, where its energy is least.", "From the same cells r²SCAN gives 134 GPa, at its own 12.43 Å³ per atom, and 117 at the RPA's volume.", "At those volumes the RPA's energy lies 307, 99, 0, 29 and 123 meV per atom above the lowest of them, and r²SCAN's figures are 254, 57, 0, 47 and 171.", "r²SCAN's curve is scaled and tilted to fit the RPA's energies, which scatter about it by 8.2 meV per atom. The symmetry is kept, so nothing here tests whether the crystal is stable."], "on_the_method": {"uncertainty_of_the_calculation": {"bulk modulus": "14 GPa"}}}, "run_times": {"this_calculation": ["Our DFT code, r²SCAN relaxation in a fixed cell, 5 runs (2 atoms, 8,788 k-points, 1 step): 4 s each on 4 vCPUs (AMD EPYC), summing to 20 s."]}}